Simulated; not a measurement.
{"formula": "CuSb(PO4)2", "space_group": "P2_1/m", "property": "band gap and magnetic moments under pressure", "method": {"name": "r²SCAN, from cells of slightly less and more volume with the shape and atoms relaxed, at 0 K", "program": "dft", "known_error": "In our tests of r²SCAN on nine mostly stiff crystals without moments, the gap's dE/d ln V was on average 1.0 eV from the measured one and its dE/dP 7 meV per GPa, though a soft crystal's error per GPa can be many times that, and those tests say nothing of a magnet's slopes."}, "notes": ["The slopes leave out spin–orbit coupling, which can change them.", "The remaining notes are on the crystal's structure and ground state.", "r²SCAN binds monovalent Cu in oxides too weakly against divalent Cu and the metal, by about 0.1 eV for each Cu atom in our test against measurement. So it makes Cu₂O unstable against CuO and Cu, though the real one is stable.", "r²SCAN can choose the wrong magnetic order, or give one to a crystal that really has none."], "caution": "Some of these results are doubtful; see the notes after them.", "values": {"gap_slope_with_pressure_meV_per_GPa": 1.6, "gap_slope_with_log_volume_eV": -0.06, "least_direct_gap_slope_with_log_volume_eV": 0.24, "log_moment_slope_with_log_volume": -0.42, "hydrostatic_bulk_modulus_GPa": 35.5}, "structure": {"cell": {"a": 4.844, "b": 6.211, "c": 9.862, "beta": 95.55}, "sites": [["Cu", "2e", 0.1328, 0.25, 0.2084], ["Sb", "2e", 0.4215, 0.25, 0.7051], ["P", "2e", 0.645, 0.25, 0.4067], ["P", "2e", 0.898, 0.25, 0.9026], ["O", "2e", 0.2037, 0.25, 0.8751], ["O", "2e", 0.3304, 0.25, 0.3822], ["O", "2e", 0.7238, 0.25, 0.562], ["O", "2e", 0.8744, 0.25, 0.0534], ["O", "4f", 0.2244, 0.5538, 0.661], ["O", "4f", 0.2698, 0.5601, 0.1729]], "relaxed_in": "r²SCAN", "starting_structure": "a calculated one from the Alexandria database"}, "ground_state": {"method": "r²SCAN", "program": "dft", "energy_above_hull_meV_per_atom": 105, "band_gap_eV": 0.18, "band_gap_with_spin_orbit_eV": 0.18, "magnetic_order": "antiferromagnetic"}, "notes_on_the_results": {"notes": ["With 1% less and more volume (steps of 0.01 in ln V), and the shape and atoms relaxed, in the same magnetic order, the pressure changes by +0.38 and −0.33 GPa, which is a bulk modulus of 35.5 GPa. Each 1% of volume changes a by 0.42%, b by 0.13% and c by 0.48%, and the angles too.", "The r²SCAN gap changes by +1 meV when squeezed and by 0 meV when stretched, so dE/d ln V is −0.06 eV and dE/dP is 1.6 meV per GPa.", "The least direct gap changes by −2 meV when squeezed and by +3 meV when stretched, so its dE/d ln V is 0.24 eV and its dE/dP is −6.8 meV per GPa.", "The integral of the spin density's size, which is 0.13 μB per atom, changes by +0.37% when squeezed and by −0.48% when stretched, so d ln m/d ln V is −0.42.", "A slope of under 1 eV in the volume is within the method's error, so even its sign is unsure.", "The remaining notes are on the crystal's structure and ground state.", "In its magnetic order, a distortion strains the crystal by up to 0.2% and shifts atoms by up to 0.04 Å, which is averaged out in the structure that is given.", "The ground state's band edges weren't searched for again with spin–orbit coupling, so its gap with that may be too wide.", "Without a U, the gap in r²SCAN of a compound with moments on an open d shell can be several times too narrow."]}, "run_times": {"this_property": ["r²SCAN relaxation in a fixed cell, 11 runs (48 atoms, 64 k-points, spin-polarised): from 61 s (2 steps) to 2.9 min (6 steps) on 16 vCPUs (AMD EPYC), summing to 23 min.", "r²SCAN single point with band energies, 3 runs (48 atoms, 64 k-points, bands at 157 k-points, spin-polarised): 2.1 to 3.0 min each on 16 vCPUs (AMD EPYC), summing to 7.2 min.", "Together these used 8.0 vCPU-hours."]}}